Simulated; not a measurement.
{"formula": "Sc2CoGe2", "space_group": "C2/m", "property": "electric field gradients and quadrupole couplings", "method": {"name": "r²SCAN", "program": "dft", "known_error": "In our tests on 74 crystals, none a known magnet or with a U, 83 quadrupole couplings lay typically 10% from the measured ones, but small ones can be far off, and in four salts with nearly degenerate d orbitals Fe's Mössbauer splittings were mostly 1.6 to 3 times too large."}, "notes": ["The gradients are for atoms at rest. Vzz is the tensor's principal value of largest size. A coupling is the size of eQVzz/h, for the isotope's tabulated quadrupole moment Q (Stone, IAEA, INDC(NDS)-0833, 2021). A site's number counts its element's sites in the structure's order.", "The gradients are those of the magnetic state, whose order, uneven filling of the orbitals or slight distortion can give a site a gradient or an asymmetry that the structure's symmetry forbids. Where it makes a site's atoms differ, the largest is given. An NQR line leaves out the hyperfine field of that order, which would split it.", "The remaining notes are on the crystal's structure and ground state.", "r²SCAN puts the magnetic metals Cr, Fe and Co too low in energy beside many of their compounds, so one that has been made can seem unstable, most of all where that element is among its competing phases.", "r²SCAN can give a metal moments that are too large, or that the real one lacks, and can choose the wrong order."], "caution": "Some of these results are doubtful; see the notes after them.", "values": {"sites": {"Sc1": {"Vzz_1e21_V_per_m2": -0.67, "asymmetry": 0.58, "Vzz_axis": "along a (towards a neighbouring Co)", "isotope": "45Sc", "quadrupole_coupling_size_MHz": 3.58, "highest_NQR_line_MHz": 0.741}, "Sc2": {"Vzz_1e21_V_per_m2": -2.03, "asymmetry": 0.61, "Vzz_axis": "towards a neighbouring Ge", "isotope": "45Sc", "quadrupole_coupling_size_MHz": 10.8, "highest_NQR_line_MHz": 2.22}, "Co": {"Vzz_1e21_V_per_m2": 5.01, "asymmetry": 0.81, "isotope": "59Co", "quadrupole_coupling_size_MHz": 50.9, "highest_NQR_line_MHz": 10.2}, "Ge1": {"Vzz_1e21_V_per_m2": -7.75, "asymmetry": 0.95, "isotope": "73Ge", "quadrupole_coupling_size_MHz": 36.7, "highest_NQR_line_MHz": 5.65}, "Ge2": {"Vzz_1e21_V_per_m2": 9.67, "asymmetry": 0.05, "isotope": "73Ge", "quadrupole_coupling_size_MHz": 45.8, "highest_NQR_line_MHz": 7.64}}}, "structure": {"cell": {"a": 9.941, "b": 4.045, "c": 9.596, "beta": 118.3}, "sites": [["Sc", "4i", 0.0066, 0, 0.333], ["Sc", "4i", 0.1815, 0, 0.1046], ["Co", "4i", 0.2756, 0, 0.6312], ["Ge", "4i", 0.3514, 0, 0.4261], ["Ge", "4i", 0.4808, 0, 0.1257]], "relaxed_in": "r²SCAN", "starting_structure": "a calculated one from the Materials Project"}, "ground_state": {"method": "r²SCAN", "program": "dft", "energy_above_hull_meV_per_atom": 12, "magnetic_order": "antiferromagnetic"}, "notes_on_the_results": {"notes": ["At Co, Ge1 and Ge2, a coarser mesh of k-points may change the gradient by up to a quarter, or by 0.04 × 10²¹ V/m² where it is small.", "Where the asymmetry is near 1, Vzz's sign and axis say little."]}, "run_times": {"this_property": ["r²SCAN single point with electric field gradients, 2 runs (20 atoms, spin-polarised): 2.0 min (270 k-points) and 4.2 min (640 k-points) on 16 vCPUs (AMD EPYC)."]}}